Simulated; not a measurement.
{"formula": "Cs3Bi2Br9", "space_group": "P-3m1", "property": "relaxed structure and ground state", "method": {"name": "r²SCAN+rVV10", "program": "dft", "spin_orbit_shift_from": {"band gap": "r²SCAN+rVV10+SOC", "formation energy": "r²SCAN+rVV10+SOC"}, "in_general": "The crystal is relaxed with density functional theory in a plane-wave PAW code, using r²SCAN+rVV10, with spin. That is r²SCAN, a meta-GGA functional, with the nonlocal rVV10 term for dispersion forces. DFT starts from a learned potential's guess (PET-MAD or PET-OMat) where that lies near the starting structure, and from the starting structure too where the guess goes far. A few collinear magnetic orders are tried wherever a moment survives, and the relaxation keeps the starting symmetry unless such an order lowers it. All this is at 0 K, for perfectly ordered crystals, without zero-point energy, spin–orbit coupling or a Hubbard U."}, "values": {"volume_Å3_per_atom": 37.79, "density_g_per_cm3": 4.82, "formation_energy_eV_per_atom": -1.423, "cohesive_energy_eV_per_atom": 2.91, "band_gap_eV": 2.76, "least_direct_gap_eV": 2.78, "formation_energy_with_spin_orbit_eV_per_atom": -1.372, "band_gap_with_spin_orbit_eV": 1.91, "magnetic_order": "none"}, "structure": {"cell": {"a": 7.896, "c": 9.798}, "sites": [["Cs", "1a", 0, 0, 0], ["Cs", "2d", "1/3", "2/3", 0.336], ["Bi", "2d", "1/3", "2/3", 0.8068], ["Br", "3e", 0.5, 0, 0], ["Br", "6i", 0.1638, 0.8362, 0.6593]], "relaxed_in": "r²SCAN+rVV10", "starting_structure": "a measured one from the Crystallography Open Database", "before_relaxation": {"space_group": "P-3m1", "cell": {"a": 7.972, "c": 9.867}, "sites": [["Cs", "1a", 0, 0, 0], ["Cs", "2d", "1/3", "2/3", 0.3331], ["Bi", "2d", "1/3", "2/3", 0.8082], ["Br", "3e", 0.5, 0, 0], ["Br", "6i", 0.1676, 0.8324, 0.6606]]}}, "measured": ["Measured at an unlisted temperature: a = 7.972 Å and c = 9.867 Å (Lazarini, Acta Crystallographica B 33, 2961, 1977; COD 2106376). The relaxed volume is 2.6% smaller. In the measured cell, the relaxed fractional coordinates put every atom within 0.06 Å of its measured place."], "notes_on_the_results": {"notes": ["Relaxed Cs₃Bi₂Br₉: space group P-3m1, 14 atoms in the primitive cell, 37.79 Å³ per atom, 4.82 g/cm³", "Neighbours: Cs1 has 12 Br (6 at 3.95 and 6 at 4.02 Å) [CsBr₁₂ cuboctahedron]. Cs2 has 12 Br (3 at 3.93, 6 at 3.95 and 3 at 4.00 Å) [CsBr₁₂ cuboctahedron]. Bi has 6 Br (3 at 2.73 and 3 at 2.96 Å) [BiBr₆ octahedron, angles 84 to 95°]. Br1 has 2 Bi at 2.96 Å (180° apart) and 4 Cs (2 at 3.95 and 2 at 4.00 Å). Br2 has 1 Bi at 2.73 Å and 4 Cs (1 at 3.93, 2 at 3.95 and 1 at 4.02 Å).", "Formation energy: −1.423 eV per atom, from bcc Cs (space group Im-3m), rhombohedral Bi (space group R-3m) and solid Br₂ (space group Cmce).", "Magnetism: no moments survive from a start with parallel spins.", "Band gap (r²SCAN+rVV10): 2.76 eV, indirect, from a point near k = (0.11, 0.11, 0) to Γ. At their nearest, the two edges' k-points lie 0.18 Å⁻¹ apart. The least direct gap is 2.78 eV, at Γ. Here k is in the reciprocal axes of the conventional cell.", "Band gap in r²SCAN+rVV10, with spin–orbit coupling: 1.91 eV, against 2.76 eV without it. With it the least direct gap is 2.07 eV.", "In r²SCAN+rVV10 the coupling raises the formation energy by 0.051 eV per atom, to −1.372."]}, "run_times": {"this_calculation": ["r²SCAN+rVV10 single point, 2 runs (14 atoms, 18 k-points): 8 s and 19 s (spin-polarised) on 4 vCPUs (AMD EPYC).", "r²SCAN+rVV10 relaxation (14 atoms, 18 k-points, 8 steps): 33 s on 4 vCPUs (AMD EPYC).", "r²SCAN+rVV10 relaxation (14 atoms, 100 k-points, 2 steps): 8 s on 16 vCPUs (AMD EPYC).", "r²SCAN+rVV10 single point with band energies (14 atoms, 18 k-points, bands at 45 k-points): 17 s on 16 vCPUs (AMD EPYC).", "r²SCAN+rVV10 single point with band energies (14 atoms, 18 k-points, bands at 15 k-points): 10 s on 4 vCPUs (AMD EPYC).", "r²SCAN+rVV10+SOC single point with band energies, 2 runs (14 atoms, 18 k-points): 13 s (bands at 11 k-points) and 16 s (with a search for the band edges over many further k-points) on 16 vCPUs (AMD EPYC).", "Together these used 19 vCPU-minutes."]}}